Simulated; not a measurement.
{"formula": "Ti2TaNb3", "space_group": "P-1", "property": "Bader charges", "method": {"name": "r²SCAN, with Bader's analysis of the density", "program": "our DFT code", "known_error": "In our tests on over 100 crystals, our DFT code's and VASP's mean charges of an element differed by 0.01 e in the median, and by about 0.3 e at most, in perchlorates, where our DFT code's match a calculation with all the electrons."}, "notes": ["Sites are numbered by element in the order of the structure's list, and are given only where an element's atoms differ by 0.05 e or more.", "A Bader charge is not an oxidation state: in a salt it's usually smaller, and in an alloy it also counts how the atoms share the space.", "Our own script averages the atoms' charges, and gives any maximum of the density on a bond between two like atoms of a non-metal or metalloid to those atoms.", "Electrons between the atoms, as in an electride, count as an atom's unless the density has a maximum there.", "The values leave out spin–orbit coupling."], "structure": {"cell": {"a": 5.395, "b": 5.734, "c": 7.321, "alpha": 105, "beta": 96.73, "gamma": 99.98}, "sites": [["Ti", "2i", 0.0696, 0.3735, 0.3212], ["Ti", "2i", 0.2639, 0.6221, 0.011], ["Ta", "2i", 0.4059, 0.3786, 0.6552], ["Nb", "2i", 0.0893, 0.8756, 0.3419], ["Nb", "2i", 0.2401, 0.1214, 0.9896], ["Nb", "2i", 0.4275, 0.8793, 0.6759]], "relaxed_in": "r²SCAN", "starting_structure": "a calculated one from the Alexandria database"}, "values": {"mean_charges_e": {"Ti": 0.85, "Ta": -0.68, "Nb": -0.34}, "charges_of_unlike_sites_e": {"Ti1": 0.88, "Ti2": 0.83, "Nb1": -0.31, "Nb2": -0.47, "Nb3": -0.25}, "mean_basin_volumes_Å3": {"Ti": 12.5, "Ta": 22.1, "Nb": 19.7}}, "ground_state": {"method": "r²SCAN", "program": "our DFT code", "energy_above_hull_meV_per_atom": 39, "magnetic_order": "none"}, "run_times": {"this_property": ["Our DFT code, r²SCAN single point with Bader charges (12 atoms, 462 k-points): 42 s on 16 vCPUs (AMD EPYC)."]}}